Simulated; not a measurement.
{"formula": "Ba2Mg2Ga", "space_group": "C2/c", "property": "plasma frequency and Fermi velocity", "method": {"name": "r²SCAN", "program": "The DFT code and BoltzTraP2 26.3.1", "known_error": "In our tests on 28 metals, its plasma frequencies missed the measured ones by 13% in the median and were mostly too high, most of all in the magnets Fe and FeSn, at 1.7 and 2.6 times the measured."}, "notes": ["BoltzTraP2 interpolated the bands from 1214 irreducible k-points. The sums over the Fermi surface are at 300 K, without spin–orbit coupling. The plasma frequency is Drude's, unscreened. All electrons are taken to have one mean free path λ, which isn't calculated. Correlations that make electrons heavier are left out."], "values": {"plasma_frequency_eV": 1.9, "rms_fermi_velocity_1e5_m_per_s": 2.92, "resistivity_times_mean_free_path_1e-16_ohm_m2": 43.0, "lowest_plasma_frequency_eV": 1.41, "highest_plasma_frequency_eV": 2.35, "resistivity_times_mean_free_path_along_best_axis_1e-16_ohm_m2": 30.6, "resistivity_times_mean_free_path_along_worst_axis_1e-16_ohm_m2": 68.7}, "structure": {"cell": {"a": 11.984, "b": 7.64, "c": 8.026, "beta": 110.81}, "sites": [["Ba", "8f", 0.1704, 0.0714, 0.1373], ["Mg", "8f", 0.0755, 0.3747, 0.4484], ["Ga", "4e", 0, 0.6942, 0.25]], "relaxed_in": "r²SCAN", "starting_structure": "a calculated one from the Alexandria database"}, "ground_state": {"method": "r²SCAN", "program": "dft", "energy_above_hull_meV_per_atom": 46, "magnetic_order": "none"}, "notes_on_the_results": {"notes": ["The plasma frequency is 2.35 eV at 4° from c, 1.83 at 4° from the normal to the bc plane and 1.41 along b, with a root mean square of 1.90. On their own k-mesh, these sums have 0.56 states per eV and atom at the Fermi level.", "The resistivity times λ is 30.6 × 10⁻¹⁶ Ω m² at 17° from c, 44.4 at 17° from the normal to the bc plane and 68.7 along b, with a harmonic mean of 43.0."]}, "run_times": {"this_property": ["r²SCAN single point with band energies, 7 runs (10 atoms, 144 k-points): from 7 s (bands at 66 k-points) to 43 s (bands at 1,214 k-points) on 16 vCPUs, summing to 2.8 min.", "BoltzTraP2, band interpolation and Boltzmann transport, 4 runs (10 atoms): from 2 s (5 bands, 66 irreducible k-points) to 8 s (6 bands, 1,214 irreducible k-points) on 4 vCPUs (Intel Xeon), summing to 15 s.", "Together these used 45 vCPU-minutes."]}}